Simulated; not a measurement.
{"formula": "Au2SbF8", "space_group": "C2/m", "property": "lattice thermal conductivity", "of": {"temperature_K": 300}, "method": {"name": "the phonons' Boltzmann equation with three-phonon, four-phonon and isotope scattering but none by electrons, and wave-like tunnelling between branches, on forces from r²SCAN+rVV10", "program": "The DFT code, phono3py 4.13 and FourPhonon 1.3, with our own scripts for the force constants", "known_error": "In our tests near 300 K, some in PBEsol, crystals that were too anharmonic for this method or had imaginary modes came out at 0.3 to 4 times the measured value."}, "notes": ["The crystal is taken as perfectly ordered, and any mixing of its elements on one kind of site, as in a solid solution, would usually lower the conductivity, and greatly if their masses differ widely.", "An element's sites are numbered in the order in which the structure lists them.", "The supercells' electrons are smeared by 0.2 eV, which weakens any anomaly that comes from the Fermi surface.", "Wavevectors q are in the reciprocal axes of the conventional cell.", "The values leave out spin–orbit coupling."], "caution": "Some of these results are doubtful; see the notes after them.", "values": {"conductivity_W_per_m_K": null}, "structure": {"cell": {"a": 9.064, "b": 5.347, "c": 6.452, "beta": 86.59}, "sites": [["Au", "4i", 0.2606, 0, 0.4704], ["Sb", "2a", 0, 0, 0], ["F", "4i", 0.0928, 0, 0.2677], ["F", "4i", 0.4046, 0, 0.675], ["F", "8j", 0.129, 0.2449, 0.8903]], "relaxed_in": "r²SCAN+rVV10", "starting_structure": "a calculated one from the Alexandria database"}, "ground_state": {"method": "r²SCAN+rVV10", "program": "dft", "energy_above_hull_meV_per_atom": 72, "magnetic_order": "none"}, "notes_on_the_results": {"notes": ["The conductivity isn't settled, since at 300 K the calculated widths of its phonons are on average 8.7% of their frequencies, and we trust this perturbation theory only up to 8%. Without four-phonon scattering, whose calculated rates are unsure once they are so high, the mean width would be 5.1%. The fitted force constants give no imaginary phonon.", "Much of the heat would pass by tunnelling between modes, which this method overestimates in a crystal of weakly bound layers, chains or molecules. The solution itself came to 1.07 W/(m K), as a mean over directions. That and the figures below may be far off, and count as no values. In our tests, crystals that were too anharmonic mostly came out at 0.4 to 0.9 times their measured conductivities, but CuI at 4 times. The force constants were fitted to the forces in 128 randomly displaced supercells, without the long-range forces of Born charges, which need a gap.", "By direction, the solution came to 0.90 W/(m K) along a, 1.50 along b and 0.87 along c, and its principal values are 0.37, 1.34 and 1.50. The lowest lies 43° from the normal to a and b. The lowest isn't settled, since much of it is tunnelling between modes, which this method overestimates across weakly bound layers or chains.", "In r²SCAN+rVV10 the crystal has no gap, or one of under 0.1 eV. Heat that electrons carry, which is most of a good metal's, is left out, and so is their scattering of phonons. In our test, InAs, InSb and black phosphorus, whose calculated gaps are under 0.1 eV, came within 13% of their measured conductivities. Cu, TiC and θ-TaN came within 15% of the lattice's part in published calculations that have that scattering, but W was 4 times as high. Al was about 2 to 3.5 times as high as published even without it. TiN, HfN, TaC and NbC, which were checked for their high values, were 4 to 9 times as high as published lattice parts.", "The heat capacity is 2.45 MJ/(m³ K). In displacements as large as classical thermal motion's, the cubic forces are 18% of the harmonic ones. The strongest bonds set that figure, which says little of a loosely held atom. Over all the modes, most of which carry little heat, the phonons' widths are on average 8.7% of their frequencies, and would be 5.1% without four-phonon scattering. Four-phonon collisions make 32% of the scattering of those that carry the heat.", "Half of the heat is carried by phonons below 40 cm⁻¹, and nine tenths below 160, in a spectrum that reaches 700 and whose widest gap runs from 292 to 548. Half is carried by free paths of over 2.3 nm, in modes that hold 3.2% of the heat capacity. Half is carried by phonons that are faster than 1.9 km/s, and half by those that live longer than 1.4 ps. These medians follow whichever modes still carry the heat, so more scattering can raise them.", "By frequency, in steps of 20 cm⁻¹ from zero, the shares of the heat are 12, 38, 10, 11, 8, 5, 4, 3, 3 and 2%, with 5% above 200. By branch, counted from the lowest at each wavevector, the first 6 carry 12, 26, 17, 5, 4 and 5%, and the other 27 together 32%.", "These are the 8 modes with the largest shares of the heat on this mesh of 810 wavevectors, each with its number of equivalent wavevectors, its frequency, speed and lifetime, and their joint share: branch 3 at q = (0, 1/9, 1/9), ×4, 30 cm⁻¹, 3.8 km/s, 6.5 ps, 2.6%; branch 2 at q = (0, 1/9, 1/9), ×4, 16 cm⁻¹, 2.7 km/s, 9.6 ps, 2.0%; branch 3 at q = (0, 1/9, 0), ×2, 28 cm⁻¹, 4.0 km/s, 6.8 ps, 1.9%; branch 3 at q = (1/5, 1/9, 0), ×4, 29 cm⁻¹, 3.8 km/s, 3.9 ps, 1.7%; branch 2 at q = (1/5, 1/9, 0), ×4, 21 cm⁻¹, 3.0 km/s, 5.5 ps, 1.5%; branch 3 at q = (1/5, 0, 0), ×2, 21 cm⁻¹, 3.6 km/s, 5.0 ps, 1.3%; branch 3 at q = (0, 0, 1/9), ×2, 16 cm⁻¹, 3.4 km/s, 7.7 ps, 1.2%; branch 2 at q = (1/5, 1/9, 1/9), ×4, 27 cm⁻¹, 3.1 km/s, 4.5 ps, 1.2%. The modes nearest Γ also stand for the longer waves that the mesh misses, so their shares, and those of the lowest frequencies, depend on the mesh. The four-phonon rates are sampled at random, so the lifetime and share of a mode that is scattered mostly that way can be far off.", "It would be 48% higher without four-phonon scattering, the same with one isotope of each element, and 2% lower by relaxation times, which treat every collision as resisting the flow. Tunnelling between modes gives 32% of it, or 0.34 W/(m K), which is left out of the shares of the heat above. Our own correction for the longest sound waves, which phono3py's mesh samples poorly, gives 5% of the conductivity. In grains of 100 nm, whose walls scatter every phonon, it is 1.02 W/(m K), or 95% as much. That includes 0.34 W/(m K) of tunnelling, which was calculated again with the walls' scattering added to the modes' widths. Of the heat in those grains, tunnelling aside, half is carried below 45 cm⁻¹ and nine tenths below 163, and the lowest three branches carry 52%. Tunnelling isn't calculated again for the mean values without four-phonon scattering and with one isotope of each element, but is held at 0.34 W/(m K).", "By the fitted force constants, the lowest optical mode at Γ is 32 cm⁻¹, with 99% of its kinetic energy on F (76% on F3 and 12% on F2); and the lowest mode of the waves that double the cell, at the zone-boundary point q = (1, 0, 0), is 20 cm⁻¹, moving the atoms mostly along b, with 78% of its kinetic energy on Au and 22% on F. Under 40 cm⁻¹ the fit can be off by tens of cm⁻¹, and can hide a weak instability. A mode can be low because its atoms are heavy, so these shares needn't show which atom is held most loosely.", "At 300 K its phonons are strongly damped. Heat then also shifts their frequencies, which is left out, and can change the value by a third or more.", "A separate calculation of its harmonic spectrum, by frozen waves, found no imaginary mode at its own wavevectors.", "The remaining notes are on the crystal's structure and ground state.", "The crystal's relaxation moved far from the starting structure.", "The ground state's Fermi level lies about 0.9 eV below a gap of about 1.0 eV, with 1 hole between them for every 11 atoms.", "In our runs, under 1% of the halogen-rich crystals that began from a measured structure were metals without moments. So the real crystal may distort, split its valences or take moments, and have a gap, though HSE06 seldom opened one in such a metal's own structure."]}, "run_times": {"this_property": ["Drawing of randomly displaced supercells: 2 s on 4 vCPUs (AMD EPYC).", "r²SCAN+rVV10 single point, 132 runs: from 9 s (33 atoms, 3×3×3 k-mesh) to 70 s (55 atoms, 4×4×4 k-mesh) on 16 vCPUs, summing to 49 min.", "phono3py and FourPhonon, phonon Boltzmann transport with three-phonon scattering and randomly sampled four-phonon processes, after a fit of force constants to given forces (11 atoms, 810 three-phonon q-points): 5.9 min on 16 vCPUs (Intel Xeon).", "Together these used 15 vCPU-hours."]}}